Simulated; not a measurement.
{"formula": "Rb2KNa3Br6", "space_group": "C2/m", "property": "band gap", "method": {"name": "HSE06, without phonons or spin–orbit coupling, but for the values that name the coupling", "program": "dft"}, "notes": ["The change that spin–orbit coupling makes to the gap is from HSE06 made self-consistent with it."], "values": {"band_gap_eV": 5.41, "gap_type": "direct", "valence_top_at": "Γ", "conduction_bottom_at": "Γ", "least_direct_gap_eV": 5.41, "band_gap_with_spin_orbit_eV": 5.24, "least_direct_gap_with_spin_orbit_eV": 5.24}, "structure": {"cell": {"a": 19.609, "b": 4.424, "c": 9.034, "beta": 104.75}, "sites": [["Rb", "4i", 0.3331, 0, 0.6666], ["K", "2a", 0, 0, 0], ["Na", "2c", 0, 0, 0.5], ["Na", "4i", 0.3336, 0, 0.1645], ["Br", "4i", 0.1572, 0, 0.606], ["Br", "4i", 0.1724, 0, 0.0604], ["Br", "4i", 0.4919, 0, 0.2617]], "relaxed_in": "r²SCAN+rVV10", "starting_structure": "a calculated one from the Alexandria database"}, "ground_state": {"method": "r²SCAN+rVV10", "program": "dft", "energy_above_hull_meV_per_atom": 26, "band_gap_eV": 4.81, "magnetic_order": "none"}, "notes_on_the_results": {"on_the_method": {"known_error": "In our tests on ten ionic halides to which it gave 4 to 6 eV, HSE06 was 1.1 to 2.6 eV narrower than the measured band gap."}}, "run_times": {"this_property": ["HSE06 single point with band energies (12 atoms, 15 k-points, bands at 5 k-points): 15 s on 16 vCPUs (Intel Xeon).", "r²SCAN+SOC single point with band energies (12 atoms, 25 k-points, with a search for the band edges over many further k-points): 13 s on 16 vCPUs (Intel Xeon).", "HSE06+SOC single point (12 atoms, 15 k-points): 83 s on 16 vCPUs (Intel Xeon).", "r²SCAN single point, 2 runs (12 atoms): 11 s (24 k-points) and 37 s (108 k-points) on 4 vCPUs (Intel Xeon).", "r²SCAN single point with band energies (12 atoms, 24 k-points, bands at 64 k-points): 10 s on 16 vCPUs (Intel Xeon).", "r²SCAN single point with band energies (12 atoms, 24 k-points, bands at 5 k-points): 8 s on 4 vCPUs (Intel Xeon).", "Together these used 36 vCPU-minutes."]}}